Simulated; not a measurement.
{"series": "Permittivity and gap: rock-salt MgO with n times 1 Be for Mg, with its cations in a quasi-random order, as a (111) film clamped to the lattice of NbN", "what_changes": "the share", "about": "These values are gathered from the members' own records, and the series may have further members that aren't given here. A pair of members is compared in the methods that have both. The methods disagree on it if two put it in opposite orders, each by more than any stated margin, and it's otherwise too close to tell if one is within that margin. Signs are counted likewise. A percentage is null where the mean size is within the margin. Agreement between methods doesn't show that they're right.", "quantities": [{"quantity": "1000 over the static permittivity normal to the film", "methods_and_checks": [{"for": ["n = 0"], "about": "DFT in VASP at 0 K, in small ordered cells, from structures that the learned potential PET-MAD proposed. Each functional has its own relaxations. Of the checks against measurements that bear on such cells, r²SCAN+rVV10 passed 2 and missed 1, as the members' records say. Measured films of about Mg₁₃Be₃O₁₆ have a permittivity of 18 (Lee and others), nearly twice MgO's, which this method misses: r²SCAN+rVV10 gives about 9.6, against MgO's 9.5."}, {"for": ["n = 1 in 16 formula units, Mg₁₅BeO₁₆", "n = 2 in 16 formula units, Mg₁₄Be₂O₁₆", "n = 4 in 16 formula units, Mg₁₂Be₄O₁₆"], "about": "DFT in VASP at 0 K, in small ordered cells, from structures that the learned potential PET-MAD proposed. Each functional has its own relaxations. Of the checks against measurements that bear on such cells, r²SCAN+rVV10 passed 2 and missed 2, as the members' records say. It missed the check of changes with doping and alloying. A doped cell is one arrangement in one shape of cell, either of which can decide the sign of a change. Measured films of about Mg₁₃Be₃O₁₆ have a permittivity of 18 (Lee and others), nearly twice MgO's, which this method misses: r²SCAN+rVV10 gives about 9.6, against MgO's 9.5."}], "members": [{"member": "n = 0", "r²SCAN+rVV10": 81.0, "PBEsol": 79.8, "LDA": 83.3}, {"member": "n = 1 in 16 formula units, Mg₁₅BeO₁₆", "note": "By formal charges, its ions' shifts give a polarisation in µC/cm² of 14.3 in r²SCAN+rVV10, 13.9 in PBEsol and 13.9 in the LDA.", "r²SCAN+rVV10": 81.0, "PBEsol": 80.0, "LDA": 83.3}, {"member": "n = 2 in 16 formula units, Mg₁₄Be₂O₁₆", "note": "By formal charges, its ions' shifts give a polarisation in µC/cm² of 22.6 in r²SCAN+rVV10, 22 in PBEsol and 22.2 in the LDA.", "r²SCAN+rVV10": 82.3, "PBEsol": 81.5, "LDA": 84.8}, {"member": "n = 4 in 16 formula units, Mg₁₂Be₄O₁₆", "note": "As the cell repeats, its added Be atoms form endless rows of sites under 4 Å apart. By formal charges, its ions' shifts give a polarisation in µC/cm² of 33.9 in r²SCAN+rVV10, 26 in PBEsol and 26.8 in the LDA. Since the film keeps the shear of its dopants' order, lengths in its plane differ by up to 2.3% in r²SCAN+rVV10 from those of an unsheared film on that electrode, whose permittivity could differ by tens of percent. Its own record lists a doubt.", "r²SCAN+rVV10": 88.4, "PBEsol": 72.6, "LDA": 80.6}], "agreement": {"margin": 0.7, "all methods": {"on_each_member's_sign": {"agree": 4, "disagree": 0}, "on_each_pair's_order": {"agree": 2, "disagree": 3, "too_close_to_tell": 1}}, "PBEsol against r²SCAN+rVV10": {"on_each_member's_sign": {"agree": 4, "disagree": 0}, "on_each_pair's_order": {"agree": 2, "disagree": 3, "too_close_to_tell": 1}, "mean_difference": -4.7, "mean_absolute_difference_as_percent_of_the_mean_size": 5.7, "mean_absolute_difference_in_changes_between_members_as_percent_of_their_mean_size": 192.3}, "LDA against r²SCAN+rVV10": {"on_each_member's_sign": {"agree": 4, "disagree": 0}, "on_each_pair's_order": {"agree": 2, "disagree": 3, "too_close_to_tell": 1}, "mean_difference": -0.175, "mean_absolute_difference_as_percent_of_the_mean_size": 4.5, "mean_absolute_difference_in_changes_between_members_as_percent_of_their_mean_size": 131.5}}}, {"quantity": "1000 over the mean static permittivity", "methods_and_checks": [{"for": ["n = 0"], "about": "DFT in VASP at 0 K, in small ordered cells, from structures that the learned potential PET-MAD proposed. Each functional has its own relaxations. Of the checks against measurements that bear on such cells, r²SCAN+rVV10 passed 2 and missed 1, as the members' records say. Measured films of about Mg₁₃Be₃O₁₆ have a permittivity of 18 (Lee and others), nearly twice MgO's, which this method misses: r²SCAN+rVV10 gives about 9.6, against MgO's 9.5."}, {"for": ["n = 1 in 16 formula units, Mg₁₅BeO₁₆", "n = 2 in 16 formula units, Mg₁₄Be₂O₁₆", "n = 4 in 16 formula units, Mg₁₂Be₄O₁₆"], "about": "DFT in VASP at 0 K, in small ordered cells, from structures that the learned potential PET-MAD proposed. Each functional has its own relaxations. Of the checks against measurements that bear on such cells, r²SCAN+rVV10 passed 2 and missed 2, as the members' records say. It missed the check of changes with doping and alloying. A doped cell is one arrangement in one shape of cell, either of which can decide the sign of a change. Measured films of about Mg₁₃Be₃O₁₆ have a permittivity of 18 (Lee and others), nearly twice MgO's, which this method misses: r²SCAN+rVV10 gives about 9.6, against MgO's 9.5."}], "members": [{"member": "n = 0", "r²SCAN+rVV10": 78.2, "PBEsol": 78.0, "LDA": 81.4}, {"member": "n = 1 in 16 formula units, Mg₁₅BeO₁₆", "note": "By formal charges, its ions' shifts give a polarisation in µC/cm² of 14.3 in r²SCAN+rVV10, 13.9 in PBEsol and 13.9 in the LDA.", "r²SCAN+rVV10": 78.3, "PBEsol": 78.2, "LDA": 81.4}, {"member": "n = 2 in 16 formula units, Mg₁₄Be₂O₁₆", "note": "By formal charges, its ions' shifts give a polarisation in µC/cm² of 22.6 in r²SCAN+rVV10, 22 in PBEsol and 22.2 in the LDA.", "r²SCAN+rVV10": 78.9, "PBEsol": 79.0, "LDA": 82.2}, {"member": "n = 4 in 16 formula units, Mg₁₂Be₄O₁₆", "note": "As the cell repeats, its added Be atoms form endless rows of sites under 4 Å apart. By formal charges, its ions' shifts give a polarisation in µC/cm² of 33.9 in r²SCAN+rVV10, 26 in PBEsol and 26.8 in the LDA. Since the film keeps the shear of its dopants' order, lengths in its plane differ by up to 2.3% in r²SCAN+rVV10 from those of an unsheared film on that electrode, whose permittivity could differ by tens of percent. Its own record lists a doubt.", "r²SCAN+rVV10": 92.7, "PBEsol": 77.4, "LDA": 82.3}], "agreement": {"margin": 0.7, "all methods": {"on_each_member's_sign": {"agree": 4, "disagree": 0}, "on_each_pair's_order": {"agree": 0, "disagree": 2, "too_close_to_tell": 4}}, "PBEsol against r²SCAN+rVV10": {"on_each_member's_sign": {"agree": 4, "disagree": 0}, "on_each_pair's_order": {"agree": 0, "disagree": 2, "too_close_to_tell": 4}, "mean_difference": -3.88, "mean_absolute_difference_as_percent_of_the_mean_size": 4.8, "mean_absolute_difference_in_changes_between_members_as_percent_of_their_mean_size": 105.0}, "LDA against r²SCAN+rVV10": {"on_each_member's_sign": {"agree": 4, "disagree": 0}, "on_each_pair's_order": {"agree": 2, "disagree": 0, "too_close_to_tell": 4}, "mean_difference": -0.2, "mean_absolute_difference_as_percent_of_the_mean_size": 6.1, "mean_absolute_difference_in_changes_between_members_as_percent_of_their_mean_size": 93.4}}}, {"quantity": "the permittivity between fields of ±1 MV/cm normal to the film", "methods_and_checks": [{"for": ["n = 0"], "about": "DFT in VASP at 0 K, in small ordered cells, from structures that the learned potential PET-MAD proposed. Each functional has its own relaxations. For such cells it has no check against measurements."}, {"for": ["n = 1 in 16 formula units, Mg₁₅BeO₁₆", "n = 2 in 16 formula units, Mg₁₄Be₂O₁₆", "n = 4 in 16 formula units, Mg₁₂Be₄O₁₆"], "about": "DFT in VASP at 0 K, in small ordered cells, from structures that the learned potential PET-MAD proposed. Each functional has its own relaxations. For such cells it has no check against measurements. A doped cell is one arrangement in one shape of cell, either of which can decide the sign of a change."}], "members": [{"member": "n = 0", "r²SCAN+rVV10": 12.5, "PBEsol": 12.6, "LDA": 12.1}, {"member": "n = 1 in 16 formula units, Mg₁₅BeO₁₆", "r²SCAN+rVV10": 12.3, "PBEsol": 12.5, "LDA": 12.0}, {"member": "n = 2 in 16 formula units, Mg₁₄Be₂O₁₆", "r²SCAN+rVV10": 12.2, "PBEsol": 12.3, "LDA": 11.8}, {"member": "n = 4 in 16 formula units, Mg₁₂Be₄O₁₆", "note": "As the cell repeats, its added Be atoms form endless rows of sites under 4 Å apart. Since the film keeps the shear of its dopants' order, lengths in its plane differ by up to 2.3% in r²SCAN+rVV10 from those of an unsheared film on that electrode, whose permittivity could differ by tens of percent. Its own record lists a doubt.", "r²SCAN+rVV10": 11.4, "PBEsol": 13.8, "LDA": 12.4}], "agreement": {"margin": 0.4, "all methods": {"on_each_member's_sign": {"agree": 4, "disagree": 0}, "on_each_pair's_order": {"agree": 0, "disagree": 3, "too_close_to_tell": 3}}, "PBEsol against r²SCAN+rVV10": {"on_each_member's_sign": {"agree": 4, "disagree": 0}, "on_each_pair's_order": {"agree": 0, "disagree": 3, "too_close_to_tell": 3}, "mean_difference": 0.7, "mean_absolute_difference_as_percent_of_the_mean_size": 5.8, "mean_absolute_difference_in_changes_between_members_as_percent_of_their_mean_size": 205.9}, "LDA against r²SCAN+rVV10": {"on_each_member's_sign": {"agree": 4, "disagree": 0}, "on_each_pair's_order": {"agree": 0, "disagree": 1, "too_close_to_tell": 5}, "mean_difference": -0.025, "mean_absolute_difference_as_percent_of_the_mean_size": 4.3, "mean_absolute_difference_in_changes_between_members_as_percent_of_their_mean_size": 126.5}}}, {"quantity": "the gap, in eV", "methods_and_checks": [{"for": ["n = 0"], "about": "DFT in VASP at 0 K, in small ordered cells, from structures that the learned potential PET-MAD proposed. Each functional has its own relaxations, but for the hybrids and any G₀W₀, which are on the r²SCAN+rVV10 structures. Of the checks against measurements that bear on such cells, HSE06 passed 1 and missed none, as the members' records say."}, {"for": ["n = 1 in 16 formula units, Mg₁₅BeO₁₆", "n = 2 in 16 formula units, Mg₁₄Be₂O₁₆", "n = 4 in 16 formula units, Mg₁₂Be₄O₁₆"], "about": "DFT in VASP at 0 K, in small ordered cells, from structures that the learned potential PET-MAD proposed. Each functional has its own relaxations, but for the hybrids and any G₀W₀, which are on the r²SCAN+rVV10 structures. Of the checks against measurements that bear on such cells, HSE06 passed 1 and missed none, as the members' records say. A doped cell is one arrangement in one shape of cell, either of which can decide the sign of a change."}], "members": [{"member": "n = 0", "r²SCAN+rVV10": 4.56, "PBEsol": 3.76, "LDA": 3.97, "HSE06": 5.44, "dielectric-dependent hybrid": 6.72}, {"member": "n = 1 in 16 formula units, Mg₁₅BeO₁₆", "r²SCAN+rVV10": 4.44, "PBEsol": 3.66, "LDA": 3.86, "HSE06": 5.34, "dielectric-dependent hybrid": 6.62}, {"member": "n = 2 in 16 formula units, Mg₁₄Be₂O₁₆", "r²SCAN+rVV10": 4.46, "PBEsol": 3.68, "LDA": 3.88, "HSE06": 5.38, "dielectric-dependent hybrid": 6.68}, {"member": "n = 4 in 16 formula units, Mg₁₂Be₄O₁₆", "note": "As the cell repeats, its added Be atoms form endless rows of sites under 4 Å apart. Since the film keeps the shear of its dopants' order, lengths in its plane differ by up to 2.3% in r²SCAN+rVV10 from those of an unsheared film on that electrode, whose permittivity could differ by tens of percent. Its own record lists a doubt.", "r²SCAN+rVV10": 4.36, "PBEsol": 3.52, "LDA": 3.7, "HSE06": 5.39, "dielectric-dependent hybrid": 6.88}], "agreement": {"margin": 0.02, "all methods": {"on_each_member's_sign": {"agree": 4, "disagree": 0}, "on_each_pair's_order": {"agree": 2, "disagree": 3, "too_close_to_tell": 1}}, "PBEsol against r²SCAN+rVV10": {"on_each_member's_sign": {"agree": 4, "disagree": 0}, "on_each_pair's_order": {"agree": 5, "disagree": 0, "too_close_to_tell": 1}, "mean_difference": -0.8, "mean_absolute_difference_as_percent_of_the_mean_size": 18.0, "mean_absolute_difference_in_changes_between_members_as_percent_of_their_mean_size": 32.3}, "LDA against r²SCAN+rVV10": {"on_each_member's_sign": {"agree": 4, "disagree": 0}, "on_each_pair's_order": {"agree": 5, "disagree": 0, "too_close_to_tell": 1}, "mean_difference": -0.603, "mean_absolute_difference_as_percent_of_the_mean_size": 13.5, "mean_absolute_difference_in_changes_between_members_as_percent_of_their_mean_size": 40.3}, "HSE06 against r²SCAN+rVV10": {"on_each_member's_sign": {"agree": 4, "disagree": 0}, "on_each_pair's_order": {"agree": 3, "disagree": 1, "too_close_to_tell": 2}, "mean_difference": 0.932, "mean_absolute_difference_as_percent_of_the_mean_size": 20.9, "mean_absolute_difference_in_changes_between_members_as_percent_of_their_mean_size": 75.8}, "dielectric-dependent hybrid against r²SCAN+rVV10": {"on_each_member's_sign": {"agree": 4, "disagree": 0}, "on_each_pair's_order": {"agree": 2, "disagree": 3, "too_close_to_tell": 1}, "mean_difference": 2.27, "mean_absolute_difference_as_percent_of_the_mean_size": 51.0, "mean_absolute_difference_in_changes_between_members_as_percent_of_their_mean_size": 180.6}}}]}